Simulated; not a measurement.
{"formula": "CaSiN2", "space_group": "Pna2_1", "property": "orbital make-up of the electronic states", "method": {"name": "r²SCAN, with Löwdin's projections of the states", "program": "our DFT code", "known_error": "In our tests on 61 crystals, our DFT code and VASP agreed within 0.05 eV on a centre and 1 point on a share nine times in ten, but another choice of orbitals often changes a share by 10 to 60% of itself, and typically moves a centre by 0.1 eV, or by 0.3 for an early metal's d and 0.7 for a metal's p."}, "notes": ["Our DFT code projects the states on free atoms' orbitals, made orthogonal by Löwdin's method, and our own script averages over energy, so counts and shares are approximate.", "A shell's centre is the mean energy of the middle 80% of its filled states, over all its element's atoms, and its marks are the means around their 10% and 90% points. Its count includes its share of the bonds, so a formally empty shell has one too.", "What a shell has below the lowest energy that is counted, as in the 2s bands of N, O and F, is left out, so its count can be short.", "Energies are from the valence-band top, and states are counted down to −12 eV. A shell may have gaps between its marks, so its centre is a mean and needn't be a level. Weight in a distant band can pull a mark far out, and the centre too.", "The shares of the highest filled and the lowest empty state are means over any states that are degenerate with them. Those within 0.3 eV can differ, since a flatter band nearby can outweigh that state.", "The rest of the states lies in shells that aren't named, such as most elements' outer s, or in no orbital, as between the atoms. Most metals' empty p shells aren't projected on, so their neighbours' counts and shares take in part of that weight.", "The empty d shell of Ca is projected on for the shares, and not for the counts.", "The d shell of Ca is wide enough to take in part of the neighbours' states, so its weight in the filled states can be too high.", "The remaining notes are on the crystal's structure and ground state.", "The gap in r²SCAN is typically 20 to 30% too narrow, by our tests."], "values": {"filled_shells": {"Si 3p": {"electrons_per_atom": 1.2, "centre_eV": -4.43, "lower_mark_eV": -6.4, "upper_mark_eV": -2.0}, "N 2p": {"electrons_per_atom": 4.7, "centre_eV": -2.47, "lower_mark_eV": -6.0, "upper_mark_eV": -0.6}}, "shares_within_0.3_eV_of_the_valence_band_top_percent": {"N 2p": 89, "Ca 3d": 6, "Si 3p": 1, "the rest": 4}, "shares_within_0.3_eV_of_the_conduction_band_bottom_percent": {"Ca 3d": 78, "Si 3p": 6, "N 2p": 5, "the rest": 11}, "shares_of_the_highest_filled_state_percent": {"N 2p": 92, "Ca 3d": 3, "Si 3p": 2, "the rest": 3}, "shares_of_the_lowest_empty_state_percent": {"Ca 3d": 78, "Si 3p": 7, "N 2p": 5, "the rest": 10}}, "structure": {"cell": {"a": 5.264, "b": 7.29, "c": 5.165}, "sites": [["Ca", "4a", 0.0649, 0.1212, 0], ["Si", "4a", 0.0567, 0.6256, 0.028], ["N", "4a", 0.0138, 0.5728, 0.3553], ["N", "4a", 0.1233, 0.1776, 0.4657]], "relaxed_in": "r²SCAN", "starting_structure": "a guess, made by putting other elements into a known structure and scaling its cell"}, "ground_state": {"method": "r²SCAN", "program": "our DFT code", "energy_above_hull_meV_per_atom": 21, "magnetic_order": "none"}, "notes_on_the_results": {"notes": ["The remaining notes are on the crystal's structure and ground state.", "The crystal lies 21 meV per atom above another structure of this formula, one from our own calculations in space group P2_12_12_1.", "Another structure of this formula, a measured one (COD 4311197) in space group Pbca, lies 6 meV per atom below the crystal."]}, "run_times": {"this_property": ["Our DFT code, r²SCAN single point with density of states, 2 runs (16 atoms, 100 k-points, 968-point k-mesh for the density of states): 30 to 31 s each on 16 vCPUs.", "Of these, the runs added for the analysis of the shells (methods run: r²SCAN) used 8.0 vCPU-minutes.", "Of these, the runs added for the analysis of the band edges (methods run: r²SCAN) used 8.3 vCPU-minutes.", "A calculation may also rest on runs that weren't added for it."]}}